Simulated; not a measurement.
{"formula": "Hf2NbSn", "space_group": "P4/mmm", "property": "Mössbauer parameters", "of": {"nucleus": "119Sn"}, "method": {"name": "r²SCAN", "program": "dft", "known_error": "In our tests its isomer shifts missed 27 measured ones by 0.12 mm/s on average, and its splittings were typically a quarter off, and too large for tin(II)."}, "notes": ["The parameters are for atoms at rest. Velocities are for the γ ray of 23.87 keV. The splitting has the sign of eQVzz, for the excited level's tabulated quadrupole moment Q of −132 mb (Stone, IAEA, INDC(NDS)-0833, 2021).", "The isomer shift is against CaSnO₃ or SnO₂, from the density at the nucleus by a straight line that is fitted to the measured shifts of 27 sites. How well it ranks similar crystals hasn't been tested.", "Spin–orbit coupling is left out, which can move the gradients at and beside Hf and Sn. In our tests it moved some heavy elements' by next to nothing, and Bi's in Bi₂Se₃ by over half."], "caution": "The crystal's structure or ground state is in some doubt; see the notes after the results.", "values": {"sites": {"Sn": {"isomer_shift_mm_per_s": 1.45, "quadrupole_splitting_mm_per_s": -0.01, "Vzz_1e21_V_per_m2": 0.136, "asymmetry": 0, "Vzz_axis": "along c"}}}, "structure": {"cell": {"a": 4.625, "c": 3.813}, "sites": [["Hf", "2e", 0, 0.5, 0.5], ["Nb", "1a", 0, 0, 0], ["Sn", "1c", 0.5, 0.5, 0]], "relaxed_in": "r²SCAN", "starting_structure": "a calculated one from the Alexandria database"}, "ground_state": {"method": "r²SCAN", "program": "dft", "energy_above_hull_meV_per_atom": 12, "magnetic_order": "none"}, "notes_on_the_results": {"notes": ["By Löwdin's projections, Sn's valence shell holds 1.21 s and 3.10 p electrons, of which the p orbital along the axis of Vzz holds 0.99 electrons, and the two across it 1.06 each on average. These counts move charge from anions to cations, so they compare only between sites with like neighbours, and to about 0.03 electron. In our tests an imbalance of under 0.2 electron followed the gradient poorly. In a few test crystals an s electron was worth about +3.6 mm/s of shift, and a p electron −0.4.", "The remaining notes are on the crystal's structure and ground state.", "Another structure of this formula, one from OQMD in space group P4/mmm too but with its atoms arranged differently, lies 5 meV per atom below the crystal."]}, "run_times": {"this_property": ["r²SCAN single point with electric field gradients (4 atoms, 12,138 k-points): 72 s on 16 vCPUs (Intel Xeon).", "r²SCAN single point with electric field gradients (4 atoms, 4,732 k-points): 27 s on 4 vCPUs (AMD EPYC).", "r²SCAN single point (4 atoms, 2,400 k-points): 39 s on 4 vCPUs (Intel Xeon).", "Together these used 24 vCPU-minutes."]}}